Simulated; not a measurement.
{"formula": "FeGe(BO3)2", "space_group": "P-1", "property": "magnetic ordering temperature, exchange couplings and magnons", "method": {"name": "r²SCAN+U (U = 2.5 eV on Fe) fit to collinear orders' energies, with a classical Monte Carlo", "program": "The DFT code and UppASD 6.0.2", "known_error": "On oxides and fluorides with a U it was mostly too low, and came within a quarter of the measured ordering temperature for 7 of 9 in our first test but only 1 of 11 in a second, where it gave 0.1 to 2 times the measured one, and it was far too high for a ferromagnetic iodide."}, "notes": ["The couplings are from the energies of collinear orders, with the relaxed crystal held. 17 runs were made, in cells of up to 40 atoms. The k-meshes have 30 to 60 points.", "The magnons are from linear spin-wave theory without anisotropy.", "The Curie–Weiss temperature is much rougher than an ordering temperature, and can have the wrong sign where couplings compete.", "A coupling's neighbours are the number of such pairs that an atom of its first site has, on average.", "With the same couplings, quantum spins S would have mean-field and Curie–Weiss temperatures (S + 1)/S times as large as these classical ones.", "With a U the couplings and magnons may still be too strong. Classical spins order too low, which can hide that in the temperature.", "The remaining notes are on the crystal's structure and ground state.", "The crystal's structure is within 0.1 Å of space group R-3.", "In our tests on oxides, the gap in r²SCAN with a U missed measured ones by 0.5 eV on average, and was about as often too wide as too narrow.", "r²SCAN+U can choose the wrong magnetic order, or give one to a crystal that really has none.", "With a U, an order of the d orbitals can distort a crystal far more than it really does."], "values": {"neel_temperature_K": 2.7, "mean_field_temperature_K": 3.6, "curie_weiss_temperature_K": -1.8, "model_keeps_the_order": true, "magnon_bandwidth_meV": 0.62, "fastest_magnon_speed_km_per_s": 0.21, "slowest_magnon_speed_km_per_s": 0.13, "mean_spins_with_what_they_induce_μB": {"Fe": 4.0}, "chief_couplings": [{"pair": "Fe–Fe", "distance_Å": 4.6, "neighbours": 2, "spins": "opposed", "J_meV": -0.18}, {"pair": "Fe–Fe", "distance_Å": 4.6, "neighbours": 2, "spins": "parallel", "J_meV": 0.09}, {"pair": "Fe–Fe", "distance_Å": 4.6, "neighbours": 2, "spins": "opposed", "J_meV": -0.05}, {"pair": "Fe–Fe", "distance_Å": 5.55, "neighbours": 2, "spins": "opposed", "J_meV": -0.1}, {"pair": "Fe–Fe", "distance_Å": 5.56, "neighbours": 2, "spins": "parallel", "J_meV": 0.05}, {"pair": "Fe–Fe", "distance_Å": 5.56, "neighbours": 2, "spins": "opposed", "J_meV": -0.03}, {"pair": "Fe–Fe", "distance_Å": 7.19, "neighbours": 2, "spins": "parallel", "J_meV": -0.02}]}, "structure": {"cell": {"a": 4.593, "b": 4.599, "c": 5.547, "alpha": 90.24, "beta": 114.19, "gamma": 119.76}, "sites": [["Fe", "1a", 0, 0, 0], ["Ge", "1g", 0, 0.5, 0.5], ["B", "2i", 0.48, 0.2399, 0.7214], ["O", "2i", 0.1995, 0.9318, 0.7286], ["O", "2i", 0.2049, 0.7321, 0.273], ["O", "2i", 0.4559, 0.526, 0.727]], "relaxed_in": "r²SCAN+U (U = 2.5 eV on Fe)", "starting_structure": "a calculated one from the Alexandria database"}, "ground_state": {"method": "r²SCAN+U", "program": "dft", "energy_above_hull_meV_per_atom": 0, "magnetic_order": "antiferromagnetic"}, "notes_on_the_results": {"notes": ["They are fitted to E = −Σ J e·e over pairs of unit vectors, so a positive J favours parallel spins. There are 7 couplings, out to 7.2 Å, which take in those of longer bonds. The fit misses the energies by 0.01 meV per spin, where those energies span 0.72 meV per spin.", "All of one atom's couplings add up to: Fe +0.94 meV. In such a sum each counts as positive where it favours this order. In the model, parallel spins lie 0.71 meV per spin above this order, with the structure held.", "In the model this order is stable against every small turn, so no spiral, canting or other order lies lower.", "The remaining notes are on the crystal's structure and ground state.", "The crystal's relaxation began in space group R-3 with 10 atoms in the primitive cell, and didn't keep that symmetry."]}, "run_times": {"this_property": ["r²SCAN+U single point, 17 runs (spin-polarised): from 10 s (20 atoms, 60 k-points) to 31 s (40 atoms, 32 k-points) on 16 vCPUs (AMD EPYC), summing to 6.1 min.", "UppASD, classical Heisenberg Monte Carlo temperature scan with the model's ground state and spin waves (2 spins and 14 couplings per cell, supercells of some thousands of spins): 16 s on 16 vCPUs (Intel Xeon).", "Together these used 1.7 vCPU-hours."]}}